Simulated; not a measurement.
{"material": "amorphous Ti₂Y₂O₇ on GaN", "family": "amorphous insulators on GaN and silicon carbide", "design": {"channel": "GaN", "host": "Y", "guest": "Ti", "share": 0.5, "nitrogen": 0}, "what": "one periodic stack of amorphous Ti₂Y₂O₇ and GaN(0001), with two interfaces", "formula": "Ga120Ti20Y20H18N120O79", "method": "Quenched from the melt with the learned potential PET-MAD, and partly relaxed in r²SCAN with the channel's inner planes held. The barriers use this stack's line-up, HSE06 edges for the channel, and dielectric-dependent PBE0 edges for the vibrating glass. The channel is two mirrored halves, whose backs are capped with hydrogen and face each other across a gap.", "check_against_measurements": {"summary": "Barriers for holes were compared with 18 photoemission values from three groups, mostly of simple oxides on GaN. A change of insulator within one group's values was 0.63 eV off, against 1.03 eV for predicting no change, but among the metal oxides alone it was hardly better than predicting no change. Barriers for electrons failed the same check (1.6 eV off, no better than no change), and oxynitrides, the interface's own dipole and the other properties are unchecked.", "properties": {"barrier for holes": {"bar": "missed, with an error in a change of 0.63 eV, where 0.5 was allowed and predicting no change gives 1.03", "least_change_taken_as_resolved": "0.65 eV"}}, "failed": {"barrier for electrons": "an error in a change of 1.63 eV, against a bar of 0.50 and 1.60 for predicting no change"}}, "known_limit": "Against 12 measured cases on GaN and SiC, ten of this method's conduction edges were within about 0.8 eV, as often high as low. MgO's was about 3 eV too low, and that of an oxide of Al and Ti 1.5 eV too high. So a change in the barrier for electrons between insulators was no better than predicting none.", "caveats": ["By our own rule, a cell is partly crystallised if its cations' strongest Bragg peak is over half a perfect crystal's. Glassy ones have 0.15 to 0.4 of it, and some lie between.", "The hybrid's gaps of these glasses can miss those of real films by about 2 eV either way. Silica's is 9.9 eV against a measured 8.9 (Afanas'ev and Stesmans, 2000), and MgO's barriers on GaN are 2.3 eV for holes and 0.1 for electrons, against a measured 1.2 and 2.8 (Supardan and colleagues, 2019)."], "against_photoemission": "This very pair wasn't compared. In the check's TiO₂ on GaN, the insulator's conduction edge over the channel's valence edge is 0.53 eV above one group's measured value, and the barrier for holes is 0.34 eV above one group's measured value. This design may miss by another amount.", "quench_ps": 13.8, "partly_crystallised": false, "strongest_bragg_peak_of_the_cations": 0.238, "barriers_ev": {"electrons": 0.888, "holes": 1.18}, "r2scan_gap_at_one_k_point_ev": 2.306, "largest_force_left_ev_angstrom": 0.092, "structure_from_learned_potential": {"lattice_angstrom": [[9.567, 5.524, 0.0], [-9.567, 5.524, 0.0], [0.0, 0.0, 46.092]], "sites_fractional": [["Ga", 0.0013, 0.5056, 0.6104], ["Ga", 0.1635, 0.8357, 0.6089], ["Ga", 0.0009, 0.005, 0.6074], ["Ga", 0.1633, 0.3385, 0.6099], ["Ga", 0.334, 0.6728, 0.6106], ["Ga", 0.3369, 0.1765, 0.607], ["Ga", 0.4975, 0.5078, 0.6066], ["Ga", 0.6679, 0.8436, 0.6066], ["Ga", 0.5018, 0.0054, 0.6105], ["Ga", 0.6634, 0.3386, 0.6081], ["Ga", 0.8325, 0.6769, 0.609], ["Ga", 0.8336, 0.1733, 0.6077], ["N", 0.1654, 0.6705, 0.5953], ["N", 0.3336, 0.0041, 0.5966], ["N", 0.1673, 0.173, 0.5946], ["N", 0.3292, 0.504, 0.595], ["N", 0.4988, 0.8393, 0.5947], ["N", 0.5019, 0.3426, 0.5931], ["N", 0.6667, 0.6745, 0.5945], ["N", 0.8368, 0.008, 0.5938], ["N", 0.6651, 0.1729, 0.5949], ["N", 0.8338, 0.5077, 0.5964], ["N", 0.9992, 0.8373, 0.594], ["N", 0.9989, 0.3403, 0.5948], ["Ga", 0.1664, 0.6666, 0.553], ["Ga", 0.3337, 0.0, 0.5531], ["Ga", 0.1667, 0.1679, 0.5524], ["Ga", 0.332, 0.5004, 0.5527], ["Ga", 0.499, 0.8338, 0.5526], ["Ga", 0.5006, 0.3345, 0.5516], ["Ga", 0.6672, 0.6676, 0.5521], ["Ga", 0.8342, 0.0012, 0.5519], ["Ga", 0.6661, 0.167, 0.5526], ["Ga", 0.8341, 0.5012, 0.5532], ["Ga", 0.0, 0.8335, 0.5521], ["Ga", 0.0002, 0.3346, 0.5526], ["N", 0.0, 0.5, 0.5385], ["N", 0.1667, 0.8333, 0.5385], ["N", 0.0, 0.0, 0.5385], ["N", 0.1667, 0.3333, 0.5385], ["N", 0.3333, 0.6667, 0.5385], ["N", 0.3333, 0.1667, 0.5385], ["N", 0.5, 0.5, 0.5385], ["N", 0.6667, 0.8333, 0.5385], ["N", 0.5, 0.0, 0.5385], ["N", 0.6667, 0.3333, 0.5385], ["N", 0.8333, 0.6667, 0.5385], ["N", 0.8333, 0.1667, 0.5385], ["Ga", 0.0, 0.5, 0.496], ["Ga", 0.1667, 0.8333, 0.496], ["Ga", 0.0, 0.0, 0.496], ["Ga", 0.1667, 0.3333, 0.496], ["Ga", 0.3333, 0.6667, 0.496], ["Ga", 0.3333, 0.1667, 0.496], ["Ga", 0.5, 0.5, 0.496], ["Ga", 0.6667, 0.8333, 0.496], ["Ga", 0.5, 0.0, 0.496], ["Ga", 0.6667, 0.3333, 0.496], ["Ga", 0.8333, 0.6667, 0.496], ["Ga", 0.8333, 0.1667, 0.496], ["N", 0.1667, 0.6667, 0.4821], ["N", 0.3333, 1.0, 0.4821], ["N", 0.1667, 0.1667, 0.4821], ["N", 0.3333, 0.5, 0.4821], ["N", 0.5, 0.8333, 0.4821], ["N", 0.5, 0.3333, 0.4821], ["N", 0.6667, 0.6667, 0.4821], ["N", 0.8333, 1.0, 0.4821], ["N", 0.6667, 0.1667, 0.4821], ["N", 0.8333, 0.5, 0.4821], ["N", 0.0, 0.8333, 0.4821], ["N", 1.0, 0.3333, 0.4821], ["Ga", 0.1667, 0.6667, 0.4397], ["Ga", 0.3333, 1.0, 0.4397], ["Ga", 0.1667, 0.1667, 0.4397], ["Ga", 0.3333, 0.5, 0.4397], ["Ga", 0.5, 0.8333, 0.4397], ["Ga", 0.5, 0.3333, 0.4397], ["Ga", 0.6667, 0.6667, 0.4397], ["Ga", 0.8333, 1.0, 0.4397], ["Ga", 0.6667, 0.1667, 0.4397], ["Ga", 0.8333, 0.5, 0.4397], ["Ga", 0.0, 0.8333, 0.4397], ["Ga", 1.0, 0.3333, 0.4397], ["N", 0.0, 0.5, 0.4258], ["N", 0.1667, 0.8333, 0.4258], ["N", 0.0, 0.0, 0.4258], ["N", 0.1667, 0.3333, 0.4258], ["N", 0.3333, 0.6667, 0.4258], ["N", 0.3333, 0.1667, 0.4258], ["N", 0.5, 0.5, 0.4258], ["N", 0.6667, 0.8333, 0.4258], ["N", 0.5, 0.0, 0.4258], ["N", 0.6667, 0.3333, 0.4258], ["N", 0.8333, 0.6667, 0.4258], ["N", 0.8333, 0.1667, 0.4258], ["Ga", 0.0, 0.5, 0.3833], ["Ga", 0.1667, 0.8333, 0.3833], ["Ga", 0.0, 0.0, 0.3833], ["Ga", 0.1667, 0.3333, 0.3833], ["Ga", 0.3333, 0.6667, 0.3833], ["Ga", 0.3333, 0.1667, 0.3833], ["Ga", 0.5, 0.5, 0.3833], ["Ga", 0.6667, 0.8333, 0.3833], ["Ga", 0.5, 0.0, 0.3833], ["Ga", 0.6667, 0.3333, 0.3833], ["Ga", 0.8333, 0.6667, 0.3833], ["Ga", 0.8333, 0.1667, 0.3833], ["N", 0.1667, 0.6667, 0.3695], ["N", 0.3333, 1.0, 0.3695], ["N", 0.1667, 0.1667, 0.3695], ["N", 0.3333, 0.5, 0.3695], ["N", 0.5, 0.8333, 0.3695], ["N", 0.5, 0.3333, 0.3695], ["N", 0.6667, 0.6667, 0.3695], ["N", 0.8333, 1.0, 0.3695], ["N", 0.6667, 0.1667, 0.3695], ["N", 0.8333, 0.5, 0.3695], ["N", 0.0, 0.8333, 0.3695], ["N", 1.0, 0.3333, 0.3695], ["H", 0.3333, 1.0, 0.3473], ["H", 0.1667, 0.1667, 0.3473], ["H", 0.3333, 0.5, 0.3473], ["H", 0.5, 0.8333, 0.3473], ["H", 0.6667, 0.6667, 0.3473], ["H", 0.6667, 0.1667, 0.3473], ["H", 0.8333, 0.5, 0.3473], ["H", 0.0, 0.8333, 0.3473], ["H", 1.0, 0.3333, 0.3473], ["Ga", 0.0038, 0.5004, 0.9991], ["Ga", 0.1703, 0.8324, 0.0015], ["Ga", 0.0014, 0.9993, 0.0003], ["Ga", 0.1734, 0.3313, 0.9987], ["Ga", 0.3348, 0.6658, 0.0006], ["Ga", 0.3372, 0.164, 0.9984], ["Ga", 0.5029, 0.4982, 0.9991], ["Ga", 0.6627, 0.8277, 0.9999], ["Ga", 0.5037, 0.9993, 0.0011], ["Ga", 0.6678, 0.3313, 0.0003], ["Ga", 0.8335, 0.6638, 0.0001], ["Ga", 0.8389, 0.1764, 0.0007], ["N", 0.1676, 0.6647, 0.0144], ["N", 0.3363, 0.0, 0.0141], ["N", 0.1703, 0.1638, 0.0136], ["N", 0.3375, 0.4998, 0.0134], ["N", 0.4997, 0.8318, 0.0145], ["N", 0.5009, 0.3314, 0.0136], ["N", 0.6671, 0.6644, 0.0141], ["N", 0.8322, 0.0013, 0.0126], ["N", 0.6699, 0.168, 0.0148], ["N", 0.8363, 0.4972, 0.0137], ["N", 0.0004, 0.8309, 0.0136], ["N", 0.01, 0.3376, 0.0136], ["Ga", 0.1666, 0.6659, 0.0564], ["Ga", 0.3339, 0.0008, 0.0563], ["Ga", 0.1676, 0.1666, 0.0559], ["Ga", 0.334, 0.4997, 0.0559], ["Ga", 0.5, 0.8331, 0.0565], ["Ga", 0.4998, 0.333, 0.0559], ["Ga", 0.6664, 0.6661, 0.0562], ["Ga", 0.8329, 0.0001, 0.0557], ["Ga", 0.6673, 0.1672, 0.0567], ["Ga", 0.834, 0.4995, 0.0561], ["Ga", 0.9998, 0.8329, 0.0562], ["Ga", 0.0021, 0.3345, 0.0561], ["N", 0.0, 0.5, 0.0702], ["N", 0.1667, 0.8333, 0.0702], ["N", 0.0, 0.0, 0.0702], ["N", 0.1667, 0.3333, 0.0702], ["N", 0.3333, 0.6667, 0.0702], ["N", 0.3333, 0.1667, 0.0702], ["N", 0.5, 0.5, 0.0702], ["N", 0.6667, 0.8333, 0.0702], ["N", 0.5, 0.0, 0.0702], ["N", 0.6667, 0.3333, 0.0702], ["N", 0.8333, 0.6667, 0.0702], ["N", 0.8333, 0.1667, 0.0702], ["Ga", 0.0, 0.5, 0.1127], ["Ga", 0.1667, 0.8333, 0.1127], ["Ga", 0.0, 0.0, 0.1127], ["Ga", 0.1667, 0.3333, 0.1127], ["Ga", 0.3333, 0.6667, 0.1127], ["Ga", 0.3333, 0.1667, 0.1127], ["Ga", 0.5, 0.5, 0.1127], ["Ga", 0.6667, 0.8333, 0.1127], ["Ga", 0.5, 0.0, 0.1127], ["Ga", 0.6667, 0.3333, 0.1127], ["Ga", 0.8333, 0.6667, 0.1127], ["Ga", 0.8333, 0.1667, 0.1127], ["N", 0.1667, 0.6667, 0.1266], ["N", 0.3333, 1.0, 0.1266], ["N", 0.1667, 0.1667, 0.1266], ["N", 0.3333, 0.5, 0.1266], ["N", 0.5, 0.8333, 0.1266], ["N", 0.5, 0.3333, 0.1266], ["N", 0.6667, 0.6667, 0.1266], ["N", 0.8333, 1.0, 0.1266], ["N", 0.6667, 0.1667, 0.1266], ["N", 0.8333, 0.5, 0.1266], ["N", 0.0, 0.8333, 0.1266], ["N", 1.0, 0.3333, 0.1266], ["Ga", 0.1667, 0.6667, 0.169], ["Ga", 0.3333, 1.0, 0.169], ["Ga", 0.1667, 0.1667, 0.169], ["Ga", 0.3333, 0.5, 0.169], ["Ga", 0.5, 0.8333, 0.169], ["Ga", 0.5, 0.3333, 0.169], ["Ga", 0.6667, 0.6667, 0.169], ["Ga", 0.8333, 1.0, 0.169], ["Ga", 0.6667, 0.1667, 0.169], ["Ga", 0.8333, 0.5, 0.169], ["Ga", 0.0, 0.8333, 0.169], ["Ga", 1.0, 0.3333, 0.169], ["N", 0.0, 0.5, 0.1829], ["N", 0.1667, 0.8333, 0.1829], ["N", 0.0, 0.0, 0.1829], ["N", 0.1667, 0.3333, 0.1829], ["N", 0.3333, 0.6667, 0.1829], ["N", 0.3333, 0.1667, 0.1829], ["N", 0.5, 0.5, 0.1829], ["N", 0.6667, 0.8333, 0.1829], ["N", 0.5, 0.0, 0.1829], ["N", 0.6667, 0.3333, 0.1829], ["N", 0.8333, 0.6667, 0.1829], ["N", 0.8333, 0.1667, 0.1829], ["Ga", 0.0, 0.5, 0.2254], ["Ga", 0.1667, 0.8333, 0.2254], ["Ga", 0.0, 0.0, 0.2254], ["Ga", 0.1667, 0.3333, 0.2254], ["Ga", 0.3333, 0.6667, 0.2254], ["Ga", 0.3333, 0.1667, 0.2254], ["Ga", 0.5, 0.5, 0.2254], ["Ga", 0.6667, 0.8333, 0.2254], ["Ga", 0.5, 0.0, 0.2254], ["Ga", 0.6667, 0.3333, 0.2254], ["Ga", 0.8333, 0.6667, 0.2254], ["Ga", 0.8333, 0.1667, 0.2254], ["N", 0.1667, 0.6667, 0.2393], ["N", 0.3333, 1.0, 0.2393], ["N", 0.1667, 0.1667, 0.2393], ["N", 0.3333, 0.5, 0.2393], ["N", 0.5, 0.8333, 0.2393], ["N", 0.5, 0.3333, 0.2393], ["N", 0.6667, 0.6667, 0.2393], ["N", 0.8333, 1.0, 0.2393], ["N", 0.6667, 0.1667, 0.2393], ["N", 0.8333, 0.5, 0.2393], ["N", 0.0, 0.8333, 0.2393], ["N", 1.0, 0.3333, 0.2393], ["H", 0.3333, 1.0, 0.2614], ["H", 0.1667, 0.1667, 0.2614], ["H", 0.3333, 0.5, 0.2614], ["H", 0.5, 0.8333, 0.2614], ["H", 0.6667, 0.6667, 0.2614], ["H", 0.6667, 0.1667, 0.2614], ["H", 0.8333, 0.5, 0.2614], ["H", 0.0, 0.8333, 0.2614], ["H", 1.0, 0.3333, 0.2614], ["O", 0.3629, 0.2265, 0.6457], ["O", 0.5624, 0.8559, 0.6968], ["O", 0.9926, 0.994, 0.9606], ["Ti", 0.9163, 0.0502, 0.7235], ["O", 0.6817, 0.5081, 0.8551], ["Y", 0.5839, 0.0, 0.8754], ["O", 0.6984, 0.1755, 0.915], ["O", 0.8665, 0.3056, 0.8307], ["Ti", 0.3438, 0.3172, 0.9371], ["O", 0.4564, 0.2504, 0.8034], ["O", 0.6596, 0.3235, 0.9594], ["O", 0.0625, 0.6415, 0.8569], ["Ti", 0.8394, 0.9445, 0.8814], ["O", 0.8628, 0.213, 0.9609], ["Ti", 0.0051, 0.8457, 0.6706], ["O", 0.2901, 0.8585, 0.7126], ["Ti", 0.5326, 0.4853, 0.8788], ["O", 0.1834, 0.8272, 0.9614], ["Y", 0.6877, 0.749, 0.8221], ["O", 0.8404, 0.6753, 0.7763], ["Y", 0.979, 0.323, 0.6803], ["O", 0.5773, 0.3188, 0.7479], ["O", 0.5129, 0.3276, 0.91], ["O", 0.6468, 0.3611, 0.6482], ["O", 0.3209, 0.1092, 0.7475], ["O", 0.3249, 0.6667, 0.9604], ["O", 0.3853, 0.963, 0.7905], ["Ti", 0.9639, 0.8614, 0.7775], ["O", 0.6747, 0.8891, 0.9032], ["O", 0.53, 0.0222, 0.9618], ["O", 0.0066, 0.375, 0.9072], ["O", 0.5251, 0.6498, 0.8669], ["O", 0.3318, 0.6851, 0.6492], ["O", 0.8999, 0.155, 0.7564], ["Y", 0.9385, 0.5916, 0.7446], ["Ti", 0.4141, 0.3015, 0.7376], ["Ti", 0.1753, 0.6744, 0.9413], ["O", 0.9858, 0.7026, 0.6986], ["O", 0.9261, 0.866, 0.9048], ["O", 0.1949, 0.9369, 0.8663], ["Ti", 0.6767, 0.0155, 0.6677], ["O", 0.816, 0.4732, 0.915], ["Y", 0.3178, 0.3479, 0.8109], ["O", 0.133, 0.3187, 0.6493], ["O", 0.4187, 0.0225, 0.9074], ["O", 0.543, 0.0555, 0.7389], ["Ti", 0.5088, 0.3863, 0.6666], ["Y", 0.8809, 0.6583, 0.8865], ["O", 0.0925, 0.7484, 0.9108], ["Ti", 0.4616, 0.8837, 0.7248], ["Y", 0.7528, 0.2311, 0.7421], ["Y", 0.1448, 0.3048, 0.886], ["O", 0.0992, 0.8031, 0.7562], ["O", 0.6371, 0.5182, 0.6933], ["Ti", 0.2093, 0.7632, 0.878], ["Ti", 0.6798, 0.4904, 0.9385], ["O", 0.8474, 0.8927, 0.699], ["O", 0.7917, 0.1174, 0.7029], ["Ti", 0.8726, 0.3462, 0.9301], ["Y", 0.1886, 0.6773, 0.679], ["O", 0.6853, 0.8757, 0.6463], ["Ti", 0.0676, 0.9531, 0.8424], ["Y", 0.8226, 0.5148, 0.6751], ["O", 0.2256, 0.4788, 0.85], ["Y", 0.4904, 0.6783, 0.9269], ["Y", 0.1231, 0.9569, 0.931], ["Y", 0.6764, 0.3226, 0.8282], ["O", 0.128, 0.8141, 0.6489], ["O", 0.4341, 0.7658, 0.7543], ["O", 0.2787, 0.6856, 0.9079], ["O", 0.9353, 0.1088, 0.8988], ["O", 0.1071, 0.3207, 0.7991], ["O", 0.5379, 0.0243, 0.6504], ["O", 0.3595, 0.4551, 0.9087], ["O", 0.4629, 0.5681, 0.8142], ["O", 0.379, 0.3076, 0.6989], ["O", 0.8445, 0.4033, 0.7113], ["Ti", 0.4111, 0.814, 0.7913], ["O", 0.1419, 0.9853, 0.6954], ["O", 0.3251, 0.3702, 0.7594], ["O", 0.222, 0.1717, 0.9089], ["O", 0.9881, 0.4604, 0.7701], ["O", 0.824, 0.1683, 0.6477], ["O", 0.0222, 0.9953, 0.6471], ["O", 0.3811, 0.8057, 0.8599], ["O", 0.02, 0.9812, 0.7452], ["O", 0.0782, 0.1225, 0.8455], ["O", 0.0193, 0.5141, 0.9579], ["O", 0.6624, 0.6041, 0.909], ["Y", 0.3779, 0.1535, 0.8772], ["O", 0.8481, 0.9181, 0.7947], ["Ti", 0.1883, 0.9427, 0.7307], ["Y", 0.817, 0.0128, 0.9418], ["O", 0.5052, 0.5272, 0.6473], ["O", 0.8818, 0.818, 0.8508], ["O", 0.2163, 0.3216, 0.9603], ["O", 0.5064, 0.482, 0.9581], ["O", 0.8022, 0.6259, 0.9613], ["Y", 0.1829, 0.178, 0.6723], ["Ti", 0.3848, 0.6424, 0.8411], ["Ti", 0.4829, 0.1421, 0.7773], ["O", 0.7633, 0.9855, 0.8485], ["O", 0.6467, 0.8177, 0.9603], ["O", 0.0664, 0.2095, 0.7095], ["O", 0.5453, 0.8312, 0.8154], ["O", 0.1022, 0.933, 0.8061], ["O", 0.2703, 0.6624, 0.8079], ["Ti", 0.5376, 0.1439, 0.9361], ["O", 0.9942, 0.5009, 0.6514], ["O", 0.1324, 0.4988, 0.7099], ["Y", 0.0615, 0.4866, 0.8189], ["O", 0.8322, 0.7039, 0.6503], ["Y", 0.8962, 0.1352, 0.8106], ["Y", 0.6525, 0.721, 0.6794], ["Y", 0.1201, 0.3734, 0.7502], ["O", 0.6639, 0.1986, 0.7878], ["O", 0.384, 0.3401, 0.8577], ["O", 0.3549, 0.1606, 0.9575], ["O", 0.5533, 0.1557, 0.8546]]}, "structure_after_r2scan": {"lattice_angstrom": [[9.567, 5.524, 0.0], [-9.567, 5.524, 0.0], [0.0, 0.0, 46.092]], "sites_fractional": [["Ga", 0.9988, 0.5017, 0.6105], ["Ga", 0.1616, 0.8321, 0.6089], ["Ga", 0.9996, 0.002, 0.6076], ["Ga", 0.161, 0.3349, 0.6104], ["Ga", 0.3319, 0.669, 0.6108], ["Ga", 0.3347, 0.1734, 0.6076], ["Ga", 0.4952, 0.5035, 0.6071], ["Ga", 0.6658, 0.8399, 0.6063], ["Ga", 0.4996, 0.0023, 0.6102], ["Ga", 0.6617, 0.3354, 0.6086], ["Ga", 0.8305, 0.6737, 0.6091], ["Ga", 0.8313, 0.1692, 0.6076], ["N", 0.1635, 0.6671, 0.5954], ["N", 0.3313, 0.0013, 0.5966], ["N", 0.1659, 0.1705, 0.5948], ["N", 0.3275, 0.5005, 0.5953], ["N", 0.4966, 0.8362, 0.5947], ["N", 0.5002, 0.3392, 0.5935], ["N", 0.6644, 0.6706, 0.5947], ["N", 0.8353, 0.0046, 0.5939], ["N", 0.6633, 0.1702, 0.5949], ["N", 0.8318, 0.5045, 0.5967], ["N", 0.9976, 0.8342, 0.5941], ["N", 0.9971, 0.337, 0.595], ["Ga", 0.1663, 0.6662, 0.5531], ["Ga", 0.3333, 0.9998, 0.5531], ["Ga", 0.1666, 0.1678, 0.5526], ["Ga", 0.3317, 0.4999, 0.5529], ["Ga", 0.4985, 0.8334, 0.5526], ["Ga", 0.5004, 0.3342, 0.5518], ["Ga", 0.6667, 0.667, 0.5522], ["Ga", 0.8342, 0.0009, 0.5519], ["Ga", 0.6659, 0.1669, 0.5526], ["Ga", 0.8338, 0.5008, 0.5533], ["Ga", 0.9998, 0.8332, 0.5522], ["Ga", 0.0002, 0.3343, 0.5527], ["N", 0.0, 0.5, 0.5385], ["N", 0.1667, 0.8333, 0.5385], ["N", 0.0, 0.0, 0.5385], ["N", 0.1667, 0.3333, 0.5385], ["N", 0.3333, 0.6667, 0.5385], ["N", 0.3333, 0.1667, 0.5385], ["N", 0.5, 0.5, 0.5385], ["N", 0.6667, 0.8333, 0.5385], ["N", 0.5, 0.0, 0.5385], ["N", 0.6667, 0.3333, 0.5385], ["N", 0.8333, 0.6667, 0.5385], ["N", 0.8333, 0.1667, 0.5385], ["Ga", 0.0, 0.5, 0.496], ["Ga", 0.1667, 0.8333, 0.496], ["Ga", 0.0, 0.0, 0.496], ["Ga", 0.1667, 0.3333, 0.496], ["Ga", 0.3333, 0.6667, 0.496], ["Ga", 0.3333, 0.1667, 0.496], ["Ga", 0.5, 0.5, 0.496], ["Ga", 0.6667, 0.8333, 0.496], ["Ga", 0.5, 0.0, 0.496], ["Ga", 0.6667, 0.3333, 0.496], ["Ga", 0.8333, 0.6667, 0.496], ["Ga", 0.8333, 0.1667, 0.496], ["N", 0.1667, 0.6667, 0.4821], ["N", 0.3333, 1.0, 0.4821], ["N", 0.1667, 0.1667, 0.4821], ["N", 0.3333, 0.5, 0.4821], ["N", 0.5, 0.8333, 0.4821], ["N", 0.5, 0.3333, 0.4821], ["N", 0.6667, 0.6667, 0.4821], ["N", 0.8333, 1.0, 0.4821], ["N", 0.6667, 0.1667, 0.4821], ["N", 0.8333, 0.5, 0.4821], ["N", 0.0, 0.8333, 0.4821], ["N", 1.0, 0.3333, 0.4821], ["Ga", 0.1667, 0.6667, 0.4397], ["Ga", 0.3333, 1.0, 0.4397], ["Ga", 0.1667, 0.1667, 0.4397], ["Ga", 0.3333, 0.5, 0.4397], ["Ga", 0.5, 0.8333, 0.4397], ["Ga", 0.5, 0.3333, 0.4397], ["Ga", 0.6667, 0.6667, 0.4397], ["Ga", 0.8333, 1.0, 0.4397], ["Ga", 0.6667, 0.1667, 0.4397], ["Ga", 0.8333, 0.5, 0.4397], ["Ga", 0.0, 0.8333, 0.4397], ["Ga", 1.0, 0.3333, 0.4397], ["N", 0.0, 0.5, 0.4258], ["N", 0.1667, 0.8333, 0.4258], ["N", 0.0, 0.0, 0.4258], ["N", 0.1667, 0.3333, 0.4258], ["N", 0.3333, 0.6667, 0.4258], ["N", 0.3333, 0.1667, 0.4258], ["N", 0.5, 0.5, 0.4258], ["N", 0.6667, 0.8333, 0.4258], ["N", 0.5, 0.0, 0.4258], ["N", 0.6667, 0.3333, 0.4258], ["N", 0.8333, 0.6667, 0.4258], ["N", 0.8333, 0.1667, 0.4258], ["Ga", 0.0, 0.5, 0.3833], ["Ga", 0.1667, 0.8333, 0.3833], ["Ga", 0.0, 0.0, 0.3833], ["Ga", 0.1667, 0.3333, 0.3833], ["Ga", 0.3333, 0.6667, 0.3833], ["Ga", 0.3333, 0.1667, 0.3833], ["Ga", 0.5, 0.5, 0.3833], ["Ga", 0.6667, 0.8333, 0.3833], ["Ga", 0.5, 0.0, 0.3833], ["Ga", 0.6667, 0.3333, 0.3833], ["Ga", 0.8333, 0.6667, 0.3833], ["Ga", 0.8333, 0.1667, 0.3833], ["N", 0.1667, 0.6667, 0.3695], ["N", 0.3333, 1.0, 0.3695], ["N", 0.1667, 0.1667, 0.3695], ["N", 0.3333, 0.5, 0.3695], ["N", 0.5, 0.8333, 0.3695], ["N", 0.5, 0.3333, 0.3695], ["N", 0.6667, 0.6667, 0.3695], ["N", 0.8333, 1.0, 0.3695], ["N", 0.6667, 0.1667, 0.3695], ["N", 0.8333, 0.5, 0.3695], ["N", 0.0, 0.8333, 0.3695], ["N", 1.0, 0.3333, 0.3695], ["H", 0.3333, 1.0, 0.3473], ["H", 0.1667, 0.1667, 0.3473], ["H", 0.3333, 0.5, 0.3473], ["H", 0.5, 0.8333, 0.3473], ["H", 0.6667, 0.6667, 0.3473], ["H", 0.6667, 0.1667, 0.3473], ["H", 0.8333, 0.5, 0.3473], ["H", 0.0, 0.8333, 0.3473], ["H", 1.0, 0.3333, 0.3473], ["Ga", 0.0039, 0.4982, 0.9992], ["Ga", 0.17, 0.8303, 0.0013], ["Ga", 0.9987, 0.9968, 0.9995], ["Ga", 0.1745, 0.33, 0.9978], ["Ga", 0.3349, 0.6645, 0.0008], ["Ga", 0.3352, 0.1608, 0.9999], ["Ga", 0.5035, 0.4955, 0.9987], ["Ga", 0.6617, 0.8254, 0.9998], ["Ga", 0.504, 0.9986, 0.001], ["Ga", 0.6687, 0.3284, 0.0006], ["Ga", 0.8329, 0.6609, 0.9998], ["Ga", 0.8394, 0.1736, 0.0009], ["N", 0.1674, 0.6629, 0.0144], ["N", 0.3358, 0.9968, 0.0144], ["N", 0.1677, 0.1618, 0.0135], ["N", 0.3383, 0.4979, 0.013], ["N", 0.4996, 0.8306, 0.0145], ["N", 0.5017, 0.3297, 0.0137], ["N", 0.6672, 0.6622, 0.0138], ["N", 0.831, 0.9985, 0.0128], ["N", 0.6708, 0.166, 0.015], ["N", 0.8368, 0.4957, 0.0137], ["N", 1.0, 0.8293, 0.0132], ["N", 0.011, 0.336, 0.0134], ["Ga", 0.1665, 0.6658, 0.0565], ["Ga", 0.3338, 1.0, 0.0565], ["Ga", 0.1668, 0.1664, 0.0558], ["Ga", 0.334, 0.4993, 0.0557], ["Ga", 0.4999, 0.8331, 0.0565], ["Ga", 0.5002, 0.3332, 0.056], ["Ga", 0.6663, 0.6658, 0.056], ["Ga", 0.8327, 0.9997, 0.0557], ["Ga", 0.6672, 0.1668, 0.0567], ["Ga", 0.8341, 0.4994, 0.0561], ["Ga", 0.9997, 0.8328, 0.0559], ["Ga", 0.0024, 0.3344, 0.0559], ["N", 0.0, 0.5, 0.0702], ["N", 0.1667, 0.8333, 0.0702], ["N", 0.0, 0.0, 0.0702], ["N", 0.1667, 0.3333, 0.0702], ["N", 0.3333, 0.6667, 0.0702], ["N", 0.3333, 0.1667, 0.0702], ["N", 0.5, 0.5, 0.0702], ["N", 0.6667, 0.8333, 0.0702], ["N", 0.5, 0.0, 0.0702], ["N", 0.6667, 0.3333, 0.0702], ["N", 0.8333, 0.6667, 0.0702], ["N", 0.8333, 0.1667, 0.0702], ["Ga", 0.0, 0.5, 0.1127], ["Ga", 0.1667, 0.8333, 0.1127], ["Ga", 0.0, 0.0, 0.1127], ["Ga", 0.1667, 0.3333, 0.1127], ["Ga", 0.3333, 0.6667, 0.1127], ["Ga", 0.3333, 0.1667, 0.1127], ["Ga", 0.5, 0.5, 0.1127], ["Ga", 0.6667, 0.8333, 0.1127], ["Ga", 0.5, 0.0, 0.1127], ["Ga", 0.6667, 0.3333, 0.1127], ["Ga", 0.8333, 0.6667, 0.1127], ["Ga", 0.8333, 0.1667, 0.1127], ["N", 0.1667, 0.6667, 0.1266], ["N", 0.3333, 1.0, 0.1266], ["N", 0.1667, 0.1667, 0.1266], ["N", 0.3333, 0.5, 0.1266], ["N", 0.5, 0.8333, 0.1266], ["N", 0.5, 0.3333, 0.1266], ["N", 0.6667, 0.6667, 0.1266], ["N", 0.8333, 1.0, 0.1266], ["N", 0.6667, 0.1667, 0.1266], ["N", 0.8333, 0.5, 0.1266], ["N", 0.0, 0.8333, 0.1266], ["N", 1.0, 0.3333, 0.1266], ["Ga", 0.1667, 0.6667, 0.169], ["Ga", 0.3333, 1.0, 0.169], ["Ga", 0.1667, 0.1667, 0.169], ["Ga", 0.3333, 0.5, 0.169], ["Ga", 0.5, 0.8333, 0.169], ["Ga", 0.5, 0.3333, 0.169], ["Ga", 0.6667, 0.6667, 0.169], ["Ga", 0.8333, 1.0, 0.169], ["Ga", 0.6667, 0.1667, 0.169], ["Ga", 0.8333, 0.5, 0.169], ["Ga", 0.0, 0.8333, 0.169], ["Ga", 1.0, 0.3333, 0.169], ["N", 0.0, 0.5, 0.1829], ["N", 0.1667, 0.8333, 0.1829], ["N", 0.0, 0.0, 0.1829], ["N", 0.1667, 0.3333, 0.1829], ["N", 0.3333, 0.6667, 0.1829], ["N", 0.3333, 0.1667, 0.1829], ["N", 0.5, 0.5, 0.1829], ["N", 0.6667, 0.8333, 0.1829], ["N", 0.5, 0.0, 0.1829], ["N", 0.6667, 0.3333, 0.1829], ["N", 0.8333, 0.6667, 0.1829], ["N", 0.8333, 0.1667, 0.1829], ["Ga", 0.0, 0.5, 0.2254], ["Ga", 0.1667, 0.8333, 0.2254], ["Ga", 0.0, 0.0, 0.2254], ["Ga", 0.1667, 0.3333, 0.2254], ["Ga", 0.3333, 0.6667, 0.2254], ["Ga", 0.3333, 0.1667, 0.2254], ["Ga", 0.5, 0.5, 0.2254], ["Ga", 0.6667, 0.8333, 0.2254], ["Ga", 0.5, 0.0, 0.2254], ["Ga", 0.6667, 0.3333, 0.2254], ["Ga", 0.8333, 0.6667, 0.2254], ["Ga", 0.8333, 0.1667, 0.2254], ["N", 0.1667, 0.6667, 0.2393], ["N", 0.3333, 1.0, 0.2393], ["N", 0.1667, 0.1667, 0.2393], ["N", 0.3333, 0.5, 0.2393], ["N", 0.5, 0.8333, 0.2393], ["N", 0.5, 0.3333, 0.2393], ["N", 0.6667, 0.6667, 0.2393], ["N", 0.8333, 1.0, 0.2393], ["N", 0.6667, 0.1667, 0.2393], ["N", 0.8333, 0.5, 0.2393], ["N", 0.0, 0.8333, 0.2393], ["N", 1.0, 0.3333, 0.2393], ["H", 0.3333, 1.0, 0.2614], ["H", 0.1667, 0.1667, 0.2614], ["H", 0.3333, 0.5, 0.2614], ["H", 0.5, 0.8333, 0.2614], ["H", 0.6667, 0.6667, 0.2614], ["H", 0.6667, 0.1667, 0.2614], ["H", 0.8333, 0.5, 0.2614], ["H", 0.0, 0.8333, 0.2614], ["H", 1.0, 0.3333, 0.2614], ["O", 0.3581, 0.2179, 0.6465], ["O", 0.5511, 0.8421, 0.6958], ["O", 0.9796, 0.9846, 0.9599], ["Ti", 0.8995, 0.0347, 0.723], ["O", 0.6989, 0.5223, 0.8504], ["Y", 0.5712, 0.9779, 0.8742], ["O", 0.704, 0.1627, 0.9154], ["O", 0.8408, 0.3005, 0.8299], ["Ti", 0.3462, 0.2986, 0.9381], ["O", 0.4331, 0.2144, 0.8011], ["O", 0.6696, 0.3192, 0.9601], ["O", 0.0605, 0.6165, 0.8568], ["Ti", 0.8254, 0.9233, 0.8799], ["O", 0.8648, 0.2061, 0.9612], ["Ti", 0.0039, 0.8383, 0.6699], ["O", 0.2752, 0.8362, 0.7127], ["Ti", 0.5347, 0.4872, 0.8763], ["O", 0.1744, 0.8175, 0.9611], ["Y", 0.6874, 0.7016, 0.8181], ["O", 0.8216, 0.6655, 0.7811], ["Y", 0.9688, 0.3097, 0.6803], ["O", 0.5635, 0.2937, 0.7486], ["O", 0.5086, 0.2899, 0.915], ["O", 0.6438, 0.3531, 0.6489], ["O", 0.3058, 0.0749, 0.7473], ["O", 0.3234, 0.6616, 0.9607], ["O", 0.3729, 0.9273, 0.792], ["Ti", 0.9522, 0.8581, 0.7785], ["O", 0.6631, 0.8687, 0.9024], ["O", 0.5289, 0.0205, 0.962], ["O", 0.006, 0.358, 0.9078], ["O", 0.5359, 0.6436, 0.8625], ["O", 0.3236, 0.6701, 0.6495], ["O", 0.8774, 0.14, 0.755], ["Y", 0.9162, 0.5741, 0.7471], ["Ti", 0.3942, 0.2692, 0.7397], ["Ti", 0.1721, 0.6668, 0.941], ["O", 0.9813, 0.6986, 0.6996], ["O", 0.9152, 0.8411, 0.9031], ["O", 0.1933, 0.9105, 0.8647], ["Ti", 0.6685, 0.0053, 0.6671], ["O", 0.818, 0.462, 0.9146], ["Y", 0.2875, 0.3042, 0.8131], ["O", 0.127, 0.3099, 0.6497], ["O", 0.4216, 0.0059, 0.9068], ["O", 0.527, 0.0305, 0.7395], ["Ti", 0.5048, 0.375, 0.6678], ["Y", 0.88, 0.6412, 0.8841], ["O", 0.0919, 0.733, 0.9101], ["Ti", 0.4479, 0.8618, 0.724], ["Y", 0.7319, 0.2162, 0.7404], ["Y", 0.1415, 0.2868, 0.8878], ["O", 0.0776, 0.7831, 0.7571], ["O", 0.633, 0.5105, 0.6937], ["Ti", 0.209, 0.7412, 0.8771], ["Ti", 0.6826, 0.4776, 0.9387], ["O", 0.8319, 0.8824, 0.6986], ["O", 0.7761, 0.1075, 0.7021], ["Ti", 0.874, 0.3373, 0.9308], ["Y", 0.1785, 0.6579, 0.6792], ["O", 0.6776, 0.8652, 0.646], ["Ti", 0.0764, 0.948, 0.8425], ["Y", 0.8188, 0.5106, 0.6757], ["O", 0.2248, 0.4466, 0.8489], ["Y", 0.4823, 0.6619, 0.9286], ["Y", 0.1023, 0.9359, 0.9308], ["Y", 0.6456, 0.3085, 0.8283], ["O", 0.125, 0.8043, 0.6489], ["O", 0.4218, 0.7376, 0.7519], ["O", 0.2781, 0.6695, 0.9082], ["O", 0.9332, 0.0849, 0.8978], ["O", 0.0701, 0.2829, 0.8007], ["O", 0.5296, 0.015, 0.6502], ["O", 0.3735, 0.4398, 0.905], ["O", 0.4503, 0.5274, 0.8127], ["O", 0.3753, 0.2931, 0.7008], ["O", 0.835, 0.3968, 0.712], ["Ti", 0.4029, 0.7804, 0.7896], ["O", 0.1331, 0.9764, 0.6954], ["O", 0.2961, 0.33, 0.7611], ["O", 0.2192, 0.1559, 0.9104], ["O", 0.973, 0.4455, 0.7709], ["O", 0.8165, 0.1569, 0.6473], ["O", 0.0205, 0.9898, 0.6472], ["O", 0.3747, 0.7772, 0.8577], ["O", 0.0019, 0.9651, 0.7448], ["O", 0.1465, 0.1327, 0.8497], ["O", 0.0192, 0.5072, 0.9579], ["O", 0.662, 0.5795, 0.9067], ["Y", 0.367, 0.1346, 0.878], ["O", 0.8334, 0.9076, 0.7943], ["Ti", 0.1681, 0.9133, 0.7297], ["Y", 0.8036, 0.0055, 0.9402], ["O", 0.5011, 0.5155, 0.6477], ["O", 0.8852, 0.8238, 0.849], ["O", 0.2214, 0.3221, 0.9592], ["O", 0.5082, 0.4761, 0.9575], ["O", 0.8013, 0.6185, 0.9608], ["Y", 0.1788, 0.1716, 0.6733], ["Ti", 0.3811, 0.612, 0.8375], ["Ti", 0.4661, 0.1031, 0.7777], ["O", 0.7598, 0.9911, 0.8493], ["O", 0.6414, 0.81, 0.9602], ["O", 0.0513, 0.1932, 0.7094], ["O", 0.5404, 0.7929, 0.8118], ["O", 0.0999, 0.939, 0.8047], ["O", 0.2623, 0.6258, 0.8058], ["Ti", 0.5417, 0.1378, 0.9338], ["O", 0.9867, 0.4911, 0.6517], ["O", 0.1214, 0.4791, 0.71], ["Y", 0.0466, 0.46, 0.8202], ["O", 0.8288, 0.6968, 0.6503], ["Y", 0.8345, 0.1173, 0.8066], ["Y", 0.6413, 0.7083, 0.6787], ["Y", 0.1, 0.3499, 0.7515], ["O", 0.6507, 0.1638, 0.7883], ["O", 0.4288, 0.3285, 0.8542], ["O", 0.3458, 0.152, 0.9598], ["O", 0.5411, 0.1352, 0.8544]]}, "definitions": "The barrier for holes is the channel's valence edge less the insulator's, and that for electrons is the insulator's conduction edge less the channel's. By our own rule, the glass's valence edge passes over one filled level for every 20 anions, which in oxides usually puts it 0.2 to 0.7 eV under the highest, and with nitrogen can put it further. Its conduction edge passes over up to as many empty levels that are spread over fewer than ten atoms.", "run_times": ["r²SCAN and HSE06 on the channel's crystal (4 atoms): 11 s on 16 vCPUs (Intel Xeon).", "melt, quench and vibrations of the glass with PET-MAD, 6 runs (99 atoms): 2,020 to 2,360 s each on 4 vCPUs (AMD EPYC).", "r²SCAN relaxation of the glass in the DFT code, 6 runs (99 atoms): 101 to 805 s each on 16 vCPUs (AMD EPYC, Intel Xeon).", "levels of the glass in the DFT code, once with HSE06 and twice with dielectric-dependent PBE0, 6 runs (99 atoms): 215 to 1,195 s each on 16 vCPUs (AMD EPYC, Intel Xeon).", "melt and quench of the insulator on the channel with PET-MAD, 10 runs (287 atoms): 691 to 1,631 s each on 16 vCPUs (AMD EPYC, Intel Xeon).", "r²SCAN relaxation of the stack in the DFT code, 10 runs (377 atoms): 365 to 616 s each on 16 vCPUs (AMD EPYC, Intel Xeon)."]}